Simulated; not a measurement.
{"material": "LaSe on c-BN(110)", "family": "contacts to nitride semiconductors", "design": {"semiconductor": "c-BN", "face": "(110)", "contact": "LaSe"}, "name": "LaSe on c-BN(110)", "semiconductor": "c-BN", "semiconductor_face": "(110)", "contact": "LaSe", "contact_structure": "relaxed from COD 1539378", "contact_space_group": "Fm-3m", "spin": "none, so any magnetic order is left out", "terminating_element": null, "segregated_element": null, "method": "Periodic cells of alternating semiconductor and contact, each with two interfaces and its own orientation of the contact, which takes the strain. The learned potential PET-MAD chose each cell's endings and arrangement. Our DFT code then relaxed all but the semiconductor's middle in r²SCAN (PAW, 480 eV). A barrier joins r²SCAN's Fermi level to the bulk's HSE06 band edges through the electrostatic potential in that middle, with spin–orbit coupling in the valence edge. It and the interface energy are means of the cell's two interfaces. The interface energy is against the bulk semiconductor and the strained contact, whose strain energy is the learned potential's, at the chemical potentials given, which are in the middle of any range that is left free, and against the pure element for any added atoms. That with no reservoir has each cell at the potentials that favour it least, of those that the two crystals allow. A relaxation has settled once its forces are under 0.12 eV/Å and the next step promises under 0.03 eV, or once they are under 0.35 eV/Å and two steps have gained under 0.03 eV.", "check_against_measurements": {"summary": "This method failed its comparison with measurements on such contacts. Against published electron barriers of 13 contacts on GaN and AlN, it was 1.16 eV off (root mean square), though studies of n-type and p-type layers differ by more than that among themselves. Within one study, the difference between two contacts was 1.00 eV off, which is worse than the 0.42 eV of predicting none. AlGaN₂, BN, most compounds and interface energies are unchecked. That comparison came before the search was made to favour stoichiometric faces, and a rerun of most of its cases was still worse than predicting none. The calculated gaps of GaN and AlN are 3.15 and 5.61 eV, against a measured 3.43 (Liu et al., MRS Proceedings) and 6.02 (Physical Review B 82, 075208, 2010). So these values are this method's, and aren't known to be a real contact's.", "properties": {}}, "notes": ["with one cell, the barrier is that of the arrangement found, and another search could give a different one", "every interface is clean and at 0 K; the search lets the outer 3 to 4 Å of each crystal mix, which for a reactive metal can take up most or all of the contact, as that may be only 11 Å thick", "the search is short and can miss the lowest arrangement, and the barriers have no image lowering or band bending", "the k-mesh is shifted to leave out the zone's centre, so states at a band's very edge aren't sampled; a negative barrier means that the Fermi level lies in the band, and its size is rough", "VASP supplied the band edges' small steps from the k-mesh to the true extrema, and the spin–orbit shift", "in choosing the cells, any more or less N than a stoichiometric face has was priced at whichever end of the semiconductor's range of chemical potentials favours it least"], "electron_barrier_eV": 2.08, "hole_barrier_eV": 3.7, "hse06_band_gap_eV": 5.78, "interface_energy_J_per_m2": 3.22, "interface_energy_with_no_reservoir_J_per_m2": 3.22, "values_are": "means over the cells", "cells_without_a_result": 0, "barrier_standard_error_eV": 0.27, "barrier_standard_error_is": "from the 0.27 eV by which such a contact's cells usually scatter", "chemical_potentials_against_the_elements_eV": {"B": -1.32, "N": -1.32, "La": -2.26, "Se": -2.26}, "cells": [{"contact_face": "(110)", "contact_strains_percent": [2.5, 2.5], "area_angstrom2": 27.7, "formula": "B48La7N48Se7", "electron_barrier_eV": 2.08, "hole_barrier_eV": 3.7, "interface_energy_J_per_m2": 3.22, "k_mesh": [6, 4, 1], "largest_force_eV_per_angstrom": 0.266, "relaxation_settled": true, "thickest_mixed_layer_angstrom": 0.0, "contact_atoms": 14, "contact_atoms_over_3.6_angstrom_from_the_semiconductors": 10, "structure_from_the_learned_potential": {"lattice_angstrom": [[2.555, 3.613, 0.0], [-5.11, 3.613, 0.0], [-1.297, -1.79, 36.928]], "species": ["La", "Se", "Se", "La", "N", "N", "N", "B", "B", "B", "N", "N", "B", "N", "B", "B", "N", "N", "N", "B", "B", "B", "N", "N", "B", "B", "N", "B", "N", "N", "B", "B", "B", "N", "N", "N", "N", "B", "B", "B", "N", "N", "N", "B", "B", "B", "N", "N", "N", "B", "B", "B", "N", "N", "N", "B", "B", "B", "N", "N", "N", "B", "B", "B", "N", "N", "N", "B", "B", "B", "B", "B", "B", "N", "N", "N", "B", "N", "N", "B", "B", "N", "B", "B", "B", "N", "N", "N", "B", "B", "B", "N", "N", "N", "B", "B", "B", "N", "N", "N", "La", "Se", "Se", "La", "La", "Se", "La", "Se", "La", "Se"], "cartesian_positions_angstrom": [[0.034, 2.873, -14.296], [-2.51, 4.697, -14.118], [-1.252, 1.054, -12.305], [-3.828, 2.908, -12.014], [-2.526, 6.194, -9.632], [-2.573, 2.611, -9.618], [0.004, 2.616, -9.579], [-1.269, 1.944, -9.373], [1.272, 1.95, -9.362], [-1.267, 5.529, -9.29], [1.277, 4.46, -8.351], [-3.826, 4.468, -8.338], [0.004, 3.569, -8.311], [-1.274, 4.446, -8.307], [0.007, -0.017, -8.307], [-2.557, 3.588, -8.296], [-2.553, 6.301, -7.032], [-2.557, 2.684, -7.028], [0.008, 2.683, -7.022], [-1.272, 1.791, -6.989], [1.281, 1.791, -6.982], [-1.276, 5.4, -6.972], [-1.278, 0.888, -5.748], [-3.83, 4.502, -5.749], [0.002, -0.008, -5.728], [-2.553, 3.603, -5.723], [-1.276, 4.502, -5.739], [0.002, 3.597, -5.726], [-2.555, 2.702, -4.467], [-2.558, 6.316, -4.47], [-1.275, 1.805, -4.454], [1.278, 1.8, -4.454], [-1.278, 5.418, -4.451], [0.003, 2.702, -4.465], [-1.278, 4.517, -3.194], [-3.832, 4.517, -3.194], [-1.278, 0.903, -3.194], [-2.555, 3.613, -3.194], [-5.11, 3.613, -3.194], [0.0, 3.613, -3.194], [-2.555, 2.71, -1.916], [-2.555, 6.323, -1.916], [0.0, 2.71, -1.916], [-1.278, 5.42, -1.916], [1.278, 1.807, -1.916], [-1.278, 1.807, -1.916], [-1.278, 4.517, -0.639], [-3.832, 4.517, -0.639], [-1.278, 0.903, -0.639], [-2.555, 3.613, -0.639], [0.0, 0.0, -0.639], [0.0, 3.613, -0.639], [-2.555, 2.71, 0.639], [-2.555, 6.323, 0.639], [0.0, 2.71, 0.639], [-1.278, 5.42, 0.639], [-3.832, 5.42, 0.639], [-1.278, 1.807, 0.639], [-1.278, 4.517, 1.916], [-3.832, 4.517, 1.916], [-1.278, 0.903, 1.916], [-2.555, 3.613, 1.916], [-5.11, 3.613, 1.916], [0.0, 3.613, 1.916], [-2.555, 2.71, 3.194], [-2.555, 6.323, 3.194], [0.0, 2.71, 3.194], [-1.278, 5.42, 3.194], [1.278, 1.807, 3.194], [-1.278, 1.807, 3.194], [-2.559, 3.612, 4.451], [0.004, 3.612, 4.458], [0.002, 0.002, 4.453], [-1.276, 0.903, 4.469], [-3.833, 4.517, 4.469], [-1.279, 4.51, 4.47], [-1.275, 1.795, 5.732], [-2.552, 2.699, 5.742], [-0.004, 2.699, 5.752], [-1.275, 5.412, 5.728], [1.275, 1.804, 5.726], [-2.554, 6.314, 5.749], [-2.557, 3.6, 6.975], [0.002, -0.004, 6.985], [0.0, 3.603, 6.99], [-1.276, 0.883, 7.025], [-1.283, 4.494, 7.029], [-3.83, 4.505, 7.032], [-1.286, 5.402, 8.295], [1.284, 1.804, 8.303], [-1.275, 1.774, 8.312], [-2.558, 2.644, 8.308], [-2.55, 6.284, 8.338], [-0.001, 2.661, 8.353], [-2.55, 3.732, 9.286], [-0.008, 0.164, 9.348], [0.006, 3.76, 9.374], [1.278, 4.436, 9.578], [-1.3, 4.425, 9.616], [-3.805, 4.404, 9.628], [-2.557, 4.73, 12.021], [0.017, 2.872, 12.302], [-3.8, 2.902, 14.122], [-1.256, 1.077, 14.296], [-2.531, 4.703, 16.364], [0.018, 2.89, 16.378], [-1.258, 1.082, 18.463], [-3.811, 2.898, 18.464], [-2.535, 4.706, 20.56], [0.013, 2.893, 20.553]]}, "structure_relaxed_in_r2scan": {"lattice_angstrom": [[2.555, 3.613, 0.0], [-5.11, 3.613, 0.0], [-1.28, -1.845, 36.306]], "species": ["La", "Se", "Se", "La", "N", "N", "N", "B", "B", "B", "N", "N", "B", "N", "B", "B", "N", "N", "N", "B", "B", "B", "N", "N", "B", "B", "N", "B", "N", "N", "B", "B", "B", "N", "N", "N", "N", "B", "B", "B", "N", "N", "N", "B", "B", "B", "N", "N", "N", "B", "B", "B", "N", "N", "N", "B", "B", "B", "N", "N", "N", "B", "B", "B", "N", "N", "N", "B", "B", "B", "B", "B", "B", "N", "N", "N", "B", "N", "N", "B", "B", "N", "B", "B", "B", "N", "N", "N", "B", "B", "B", "N", "N", "N", "B", "B", "B", "N", "N", "N", "La", "Se", "Se", "La", "La", "Se", "La", "Se", "La", "Se"], "cartesian_positions_angstrom": [[-0.005, 3.068, -13.863], [-2.538, 4.905, -13.932], [-1.272, 1.231, -11.78], [-3.848, 3.113, -11.88], [-2.532, 6.253, -9.575], [-2.587, 2.684, -9.566], [0.005, 2.682, -9.55], [-1.268, 1.928, -9.56], [1.259, 2.001, -9.38], [-1.27, 5.572, -9.293], [1.281, 4.506, -8.35], [-3.834, 4.514, -8.318], [0.011, 3.611, -8.35], [-1.279, 4.486, -8.301], [0.001, 0.024, -8.333], [-2.565, 3.616, -8.328], [-2.553, 6.33, -7.015], [-2.559, 2.712, -7.017], [-0.002, 2.711, -7.015], [-1.277, 1.809, -7.041], [1.273, 1.823, -7.006], [-1.276, 5.422, -6.996], [-1.279, 0.904, -5.755], [-3.829, 4.519, -5.745], [-0.001, 0.008, -5.746], [-2.555, 3.611, -5.742], [-1.281, 4.518, -5.738], [-0.001, 3.613, -5.752], [-2.555, 2.707, -4.466], [-2.555, 6.325, -4.469], [-1.276, 1.807, -4.474], [1.276, 1.81, -4.467], [-1.279, 5.421, -4.464], [-0.0, 2.713, -4.47], [-1.278, 4.517, -3.194], [-3.832, 4.517, -3.194], [-1.278, 0.903, -3.194], [-2.555, 3.613, -3.194], [-5.11, 3.613, -3.194], [0.0, 3.613, -3.194], [-2.555, 2.71, -1.916], [-2.555, 6.323, -1.916], [0.0, 2.71, -1.916], [-1.278, 5.42, -1.916], [1.278, 1.807, -1.916], [-1.278, 1.807, -1.916], [-1.278, 4.517, -0.639], [-3.832, 4.517, -0.639], [-1.278, 0.903, -0.639], [-2.555, 3.613, -0.639], [0.0, 0.0, -0.639], [0.0, 3.613, -0.639], [-2.555, 2.71, 0.639], [-2.555, 6.323, 0.639], [0.0, 2.71, 0.639], [-1.278, 5.42, 0.639], [-3.832, 5.42, 0.639], [-1.278, 1.807, 0.639], [-1.278, 4.517, 1.916], [-3.832, 4.517, 1.916], [-1.278, 0.903, 1.916], [-2.555, 3.613, 1.916], [-5.11, 3.613, 1.916], [0.0, 3.613, 1.916], [-2.555, 2.71, 3.194], [-2.555, 6.323, 3.194], [0.0, 2.71, 3.194], [-1.278, 5.42, 3.194], [1.278, 1.807, 3.194], [-1.278, 1.807, 3.194], [-2.555, 3.613, 4.466], [-0.003, 3.616, 4.472], [0.001, 0.004, 4.465], [-1.278, 0.902, 4.468], [-3.83, 4.519, 4.47], [-1.28, 4.519, 4.471], [-1.279, 1.804, 5.749], [-2.556, 2.713, 5.743], [-0.004, 2.711, 5.753], [-1.277, 5.423, 5.746], [1.276, 1.816, 5.746], [-2.553, 6.328, 5.744], [-2.556, 3.62, 6.998], [-0.004, 0.015, 7.007], [0.002, 3.617, 7.037], [-1.278, 0.905, 7.015], [-1.28, 4.519, 7.017], [-3.833, 4.526, 7.017], [-1.291, 5.429, 8.325], [1.276, 1.835, 8.334], [-1.266, 1.807, 8.349], [-2.556, 2.68, 8.299], [-2.559, 6.325, 8.322], [0.001, 2.707, 8.353], [-2.551, 3.766, 9.291], [-0.017, 0.196, 9.388], [0.008, 3.742, 9.554], [1.282, 4.493, 9.551], [-1.314, 4.492, 9.562], [-3.809, 4.453, 9.575], [-2.584, 4.894, 11.892], [-0.006, 3.017, 11.812], [-3.82, 3.066, 13.952], [-1.285, 1.23, 13.885], [-2.551, 4.867, 16.02], [-0.005, 3.046, 16.032], [-1.274, 1.233, 18.171], [-3.819, 3.055, 18.164], [-2.548, 4.862, 20.31], [-0.002, 3.042, 20.301]]}}], "run_times": ["structure search with the learned potential PET-MAD (110 atoms): 669 s on 16 vCPUs (AMD EPYC).", "r²SCAN relaxation in our DFT code (110 atoms): 299 s on 16 vCPUs (Intel Xeon).", "r²SCAN single point in our DFT code (110 atoms): 228 s on 16 vCPUs (Intel Xeon)."]}